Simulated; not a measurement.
{"formula": "IrSe2", "space_group": "Pnma", "property": "electronic permittivity and Born charges", "method": {"name": "HSE06 perturbation theory, with the ions held, on the structure from r²SCAN", "program": "our DFT code", "known_error": "In our tests of HSE06 on 19 crystals without moments, the electronic permittivity was typically 2% from the measured one, and at worst 35% too low."}, "notes": ["Those differ slightly, which adds to the error of any difference between the runs, and can by itself fail a check.", "The structure's stability wasn't tested in HSE06.", "The values leave out spin–orbit coupling."], "caution": "Some of these results are doubtful; see the notes after them.", "structure": {"cell": {"a": 21.147, "b": 3.762, "c": 5.98}, "sites": [["Ir", "4c", 0.0764, 0.25, 0.0692], ["Ir", "4c", 0.3048, 0.25, 0.057], ["Se", "4c", 0.1223, 0.25, 0.4501], ["Se", "4c", 0.2617, 0.25, 0.6814], ["Se", "4c", 0.3614, 0.25, 0.4264], ["Se", "4c", 0.491, 0.25, 0.7236]], "relaxed_in": "r²SCAN", "starting_structure": "a measured one from the Crystallography Open Database"}, "values": {"electronic_permittivity": null, "refractive_index": null, "principal_refractive_indices": null, "birefringence": null, "reflectance_below_the_gap": null, "electronic_polarisability_Å3_per_formula_unit": null, "electronic_permittivity_tensor": null, "born_charges_e": null}, "ground_state": {"method": "r²SCAN", "program": "our DFT code", "energy_above_hull_meV_per_atom": 0, "magnetic_order": "none"}, "notes_on_the_results": {"notes": ["The numbers that follow are only as calculated, and are too unsure to count as results. The response to a field didn't converge with the k-points of our usual mesh, and no finer one was run.", "Electronic permittivity ε∞, with the ions held: 15.98 along a, 13.71 along b and 12.51 along c, with a mean of 14.07. Well below the gap and above the vibrations, the mean gives a refractive index of 3.751, and the birefringence is 0.461.", "Born charges in e, as means over directions: Ir1 −1.62 (principal values −2.32, −1.60 and −0.95), Ir2 −2.67 (principal values −3.12, −2.80 and −2.11), Se1 +0.77 (principal values +0.32, +0.60 and +1.37), Se2 +1.39 (principal values +0.60, +1.23 and +2.34), Se3 +1.83 (principal values +1.14, +1.18 and +3.16), Se4 +0.31 (principal values 0.00, +0.04 and +0.90).", "Where the gap without exact exchange is narrow or closed, as it is here, HSE06's electronic permittivity can be far off.", "The remaining notes are on the crystal's structure and ground state.", "Only estimates put some other structures of this formula higher, so one may still be lower. They rest partly on a stored DFT result in VASP's r²SCAN, shifted by a fit to the scale of our DFT code's r²SCAN, and partly on a structure that a learned potential relaxed, and DFT didn't.", "In r²SCAN, a gap as narrow as this crystal's is often half the real one, or less."]}, "run_times": {"this_property": ["Our DFT code, HSE06 single point (24 atoms, 18 k-points): 37 s on 16 vCPUs (AMD EPYC).", "Our DFT code, HSE06 DFPT permittivity and Born charges with their ground state (24 atoms, 18 k-points): 36 min on 32 vCPUs (Intel Xeon).", "Our DFT code, r²SCAN DFPT permittivity and Born charges with their ground state (24 atoms, 18 k-points): 4.4 min on 16 vCPUs (AMD EPYC).", "Our DFT code, r²SCAN DFPT permittivity and Born charges with their ground state (24 atoms, 80 k-points, further k-points of its own for the field's response): 2.9 min on 16 vCPUs (AMD EPYC).", "Together these used 21 vCPU-hours."]}}